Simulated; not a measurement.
{"formula": "Si0.5Ge1.5ON2", "space_group": "Cmc2_1", "property": "random alloy", "of": {"alloy": "(Si1-xGex)2ON2", "x": 0.75}, "method": {"name": "r²SCAN on a special quasirandom cell of 120 atoms, at 0 K and without the entropy of mixing; the gap is HSE06's without spin–orbit coupling, self-consistent on one k-point, plus what a dense mesh adds in the end members, and with degenerate band edges averaged", "program": "The DFT code, and icet 4.0 for the arrangement"}, "notes": ["The distances are means over each shared site's 4 nearest atoms.", "Our list of phases has no other structure of this formula, so none was compared.", "Coordinates of k are in the reciprocal axes of the conventional cell."], "caution": "Some of these results are doubtful; see the notes after them.", "values": {"band_gap_eV": 4.88, "band_gap_with_spin_orbit_eV": 4.88, "gap_type": null, "bowing_at_this_x_eV": null, "end_members_gaps_in_this_structure_eV": {"Si2ON2": 6.61, "Ge2ON2": 4.43}, "mixing_energy_meV_per_atom": 6.3, "interaction_parameter_eV_per_shared_site": 0.084, "formation_energy_eV_per_atom": -0.943, "density_g_per_cm3": 4.18, "volume_Å3_per_atom": 13.27, "volume_above_vegards_law_percent": -0.2, "mean_nearest_neighbour_distances_Å": {"Si–O": 1.63, "Si–N": 1.74, "Ge–O": 1.76, "Ge–N": 1.82}}, "structure": {"cell": {"a": 9.221, "b": 5.697, "c": 5.054}, "sites": [[{"Si": 0.25, "Ge": 0.75}, "8b", 0.1753, 0.1537, 0], ["O", "4a", 0, 0.2341, 0.0743], ["N", "8b", 0.2105, 0.1274, 0.6518]], "relaxed_in": "r²SCAN", "starting_structure": "one between the relaxed Si2ON2 and Ge2ON2, both begun in the structure of Si2ON2, which is a measured one from the Crystallography Open Database"}, "ground_state": {"method": "r²SCAN", "program": "dft", "energy_above_hull_meV_per_atom": 78}, "notes_on_the_results": {"notes": ["The valence top has only 50% of its weight near k = (1, 0.07, 0), unlike an end member's, so the gap counts as neither direct nor indirect. It may be narrower in a larger cell.", "The bowing has no value, since a band edge is unlike the end members'. Taken as they stand, the gaps would give 0.86 eV.", "That figure is of the gap from near k = (1, 0.07, 0) to Γ, which is 6.86 eV in Si2ON2 and 4.43 in Ge2ON2.", "Among measured and predicted phases the hull is of Ge3N4 (P6_3/m) and SiO2 (P3_221), and lies 72 meV per atom below the end members in this structure, from which the mixing energy is taken.", "The structure is the supercell's average, in Si2ON2's symmetry, and the atoms lie up to 0.25 Å from its sites. A learned potential took the relaxation's first steps, and DFT finished it.", "The formation energy is relative to diamond Ge, diamond Si, O₂ molecules and N₂ molecules."], "on_the_method": {"known_error": "In our tests on crystals other than halides to which it gave 4 to 6 eV, HSE06 missed 14 measured band gaps by 0.4 eV on average, nearly always too narrow, and 28 edges of absorption by as much, either way."}}, "run_times": {"this_property": ["r²SCAN single point, 7 runs (10 atoms): from 6 s (300 k-points) to 14 s (256 k-points) on 4 vCPUs, summing to 70 s.", "r²SCAN relaxation, 3 runs (10 atoms, 6 steps): from 10 s (48 k-points) to 13 s (72 k-points) on 4 vCPUs, summing to 34 s.", "r²SCAN relaxation (120 atoms, 2×2×2 k-mesh, 4 steps): 86 s on 16 vCPUs (AMD EPYC).", "r²SCAN single point with band energies, 7 runs (10 atoms): from 4 s (72 k-points, bands at 4 k-points) to 13 s (72 k-points, bands at 84 k-points) on 4 vCPUs (AMD EPYC), summing to 50 s.", "r²SCAN single point with band energies (120 atoms, 1 k-point, bands at 6 k-points): 46 s on 16 vCPUs (AMD EPYC).", "The learned potential PET-MAD, first guess at the structure, which DFT may not use (10 atoms): 11 s on 4 vCPUs (AMD EPYC).", "The learned potential PET-MAD, relaxations of the shaken end members, with the choice of their supercell (120 atoms): 81 s on 4 vCPUs (AMD EPYC).", "HSE06 single point with band energies, 4 runs (10 atoms, bands at 3 k-points): from 13 s (60 k-points) to 24 s (12 k-points) on 16 vCPUs, summing to 73 s.", "icet and the learned potential PET-MAD, search for a special quasirandom structure, and its relaxation to start DFT from (120 atoms): 60 s on 4 vCPUs (AMD EPYC).", "r²SCAN+SOC single point with band energies, 2 runs (10 atoms, 12 k-points, bands at 3 k-points): 8 to 14 s each on 4 vCPUs (AMD EPYC).", "HSE06 single point with unfolded bands (120 atoms, 1 k-point, bands at 3 k-points): 25 min on 16 vCPUs (AMD EPYC).", "Together these used 8.0 vCPU-hours.", "Its runs, timed or not, include those on its pure end members."]}}